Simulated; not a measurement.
{"material": "amorphous SiO₂/largely crystalline HfO₂ with an oxide layer of Pr, at 10.9×10¹⁴ cations/cm²", "family": "thinner and thicker dipole layers between amorphous silica and largely crystalline hafnia", "design": {"dopant": "Pr", "codopant": null, "share": 50, "cations": 12}, "added_cations_1e14_per_cm2": {"Pr": 10.88}, "method": "Learned potentials made this structure. NEP89 quenched the two films, and PET-MAD relaxed them, and then, with every mass set to 25 u, melted the middle of the stack at 5000 K, held it at 3200 K for 4.5 ps, cooled it to 1400 K in 9 ps and then to 100 K, and relaxed it. r²SCAN in our DFT code at 500 eV (PAW, Γ point, dipole correction) then relaxed it for up to 12 steps, towards 0.12 eV/Å. Atoms tagged 0 stayed where the potentials put them, and those tagged 2 moved as one body. The undoped stacks' and crystalline oxides' values were calculated beforehand in our DFT code, with the same PAW files. A threshold shift is the vacuum step of a blank, which is the same stack with a layer of HfO₂, less this stack's. The learned potential is poor for open 4f shells, so it melted La in place of Pr, and only the DFT relaxation tells the two apart. There Pr is trivalent, with its 4f electrons held in the core, so their levels are left out of the gap. The blank's layer has as many cations as this one. What HSE06 adds to the blank is taken from a blank with eight. No cell was tested for whether bonds still join the silica to the hafnia.", "check_against_measurements": "At this dose the method failed its check. With La, Al and Y, mean shifts from the blank were 0.37 V off, where predicting no shift gives 0.29, though the three came out in the measured order. From the stack with no layer, which wasn't the check's zero, they were 0.20 V off. The measured values were interpolated or scaled from other doses, and the other elements and quantities are unchecked at this one. No measured shift was compared for Pr.", "limits": "There is no silicon channel, gate metal or fixed charge, and the layer was put at the interface by hand. The potentials have no explicit long-range electrostatics. PET-MAD's energies favour large dipoles more than r²SCAN's do, so it probably exaggerates differences between layers. The slab's free faces can set its gap. The melt's height is fixed by an assumed volume for each oxide, which the added thickness mostly repeats.", "note": "This is one small glass. Its step scatters from glass to glass by 0.6 to 1.2 V, depending on the layer, so only the mean of many is a prediction. A state's shares are as our DFT code divides it among the atoms, and another division would give other shares.", "caution": "Some of these results are doubtful; see the notes after them.", "zero_of_the_shifts": "The blank only adds HfO₂ to HfO₂, which should shift nothing, yet its vacuum step lies 0.41 ± 0.05 V from that of the stack with no layer, for an unknown cause. So the zero of these shifts is unsure by about that much, and those from the blank were mostly more negative than the measured ones.", "threshold_shift_of_all_cells_V": {"mean": -0.858, "standard_error": 0.08, "cells": 127, "mean_from_the_stack_with_no_layer": -0.445}, "r2SCAN": {"vacuum_step_hafnia_less_silica_eV": -0.988, "slab_gap_eV": 4.153, "highest_filled_state_shares": {"O": 0.94, "Si": 0.0, "Hf": 0.01, "Pr": 0.05}, "lowest_empty_state_shares": {"O": 0.39, "Si": 0.0, "Hf": 0.6, "Pr": 0.0}, "threshold_shift_V": -0.768, "largest_force_left_eV_per_angstrom": 0.08, "dopants": {"Pr": {"effective_coordination_number": 5.38, "oxygen_bond_angstrom": 2.414, "share_of_its_oxygens_on_Si": 0.29, "share_of_its_oxygens_on_Hf": 0.53}}, "Si_O_Si_bridges": 43, "oxygens_on_one_Si": 10, "O_O_bonds": 0}, "structure_from_the_learned_potentials": {"cell_angstrom": [10.5, 10.5, 31.0], "elements": "O O O O O O O O O Si O O Si Si O Si Si Si O O O O O O O Si O O O O O Si O O O O O O O O O O Si Si Si O Si O O O Si O O O Si Si O O Si Si Si O Si O Si Si O O Si O Si Si O Hf O O Hf Hf Hf O O Hf Hf O O O O Hf O O O O Hf Hf Hf Hf Hf O O O O Hf Hf O O O Hf O Hf O O O Hf Hf O O Hf O O Hf O Hf O O O Hf Hf O O O O O O Hf O O O O O O O O O O O O Pr O O Pr O O Pr O O O Pr O O Pr O O O O Pr O O Pr Pr O Pr Pr Pr Pr", "tags": "011011101101010001010010001001110010000111001101111111010001000001001111211122121221111211221111112221122222122211212222221212211111221222121111111111111111111111111111111111", "positions_angstrom": [[2.528, 2.356, 7.867], [1.28, 9.705, 9.445], [10.358, 0.639, 10.818], [9.384, 2.866, 5.594], [6.124, 7.421, 14.468], [6.207, 5.985, 12.143], [2.263, 7.998, 11.056], [5.701, 1.542, 8.252], [4.27, 2.132, 10.395], [2.454, 8.607, 9.576], [9.777, 0.232, 5.864], [3.688, 6.406, 12.364], [1.121, 2.605, 8.641], [1.098, 1.532, 11.419], [4.651, 5.591, 5.324], [5.046, 5.304, 8.478], [5.757, 1.38, 6.639], [10.201, 9.887, 9.762], [10.267, 6.33, 7.68], [2.533, 0.891, 11.957], [6.161, 8.542, 7.982], [0.676, 4.146, 8.484], [5.378, 7.995, 10.8], [8.3, 8.687, 6.312], [2.06, 7.514, 8.465], [2.782, 2.344, 6.248], [2.128, 8.197, 13.758], [6.246, 7.569, 5.539], [6.214, 5.723, 7.447], [7.485, 8.299, 12.413], [9.204, 8.994, 10.712], [7.029, 6.957, 13.195], [2.756, 3.814, 5.56], [6.211, 10.37, 6.165], [6.857, 2.201, 10.63], [10.495, 1.789, 7.799], [9.468, 9.701, 8.318], [2.093, 6.323, 6.155], [4.251, 1.66, 6.026], [3.926, 9.28, 9.245], [1.469, 2.454, 10.174], [6.706, 9.847, 10.139], [6.706, 8.83, 6.485], [8.045, 3.649, 6.18], [6.549, 8.491, 15.689], [7.71, 2.671, 13.072], [3.29, 5.213, 6.143], [5.552, 9.749, 15.781], [0.409, 2.454, 12.544], [4.517, 5.993, 9.833], [3.906, 1.891, 11.966], [5.733, 3.975, 9.119], [7.832, 0.299, 12.255], [8.379, 6.201, 13.625], [1.117, 7.121, 7.194], [6.871, 1.645, 12.172], [1.428, 1.684, 5.599], [7.371, 4.934, 5.352], [9.78, 4.975, 8.446], [4.906, 6.538, 11.306], [6.162, 5.963, 5.841], [6.855, 2.518, 6.204], [9.676, 9.382, 6.747], [8.59, 4.231, 7.62], [10.389, 1.69, 6.168], [5.523, 8.926, 9.458], [3.717, 4.89, 7.673], [0.492, 8.458, 6.502], [7.766, 9.456, 11.335], [9.295, 5.117, 9.985], [5.627, 2.457, 9.58], [2.235, 7.197, 12.49], [3.573, 9.06, 25.676], [5.535, 6.856, 21.508], [0.228, 0.211, 22.056], [1.702, 5.019, 16.137], [1.824, 2.659, 25.246], [1.825, 7.908, 25.243], [0.049, 4.023, 20.12], [7.076, 6.619, 25.612], [3.655, 2.892, 21.865], [3.573, 5.244, 24.145], [5.324, 7.907, 25.244], [9.919, 3.892, 14.469], [7.203, 4.234, 18.04], [2.046, 3.118, 19.969], [7.001, 0.224, 21.978], [0.078, 10.494, 24.145], [10.377, 7.959, 21.648], [7.073, 2.738, 21.676], [0.072, 3.81, 25.669], [5.323, 9.374, 23.856], [1.941, 1.648, 21.532], [3.707, 4.315, 20.316], [5.295, 1.613, 21.476], [0.278, 9.486, 20.369], [8.585, 8.267, 17.686], [7.088, 5.45, 21.95], [0.075, 6.62, 25.612], [3.576, 1.37, 25.618], [1.825, 4.123, 23.854], [8.748, 6.735, 21.473], [7.012, 9.489, 20.263], [8.826, 9.378, 23.852], [1.826, 1.397, 23.664], [8.828, 6.649, 23.658], [8.824, 2.657, 25.238], [0.075, 9.061, 25.67], [8.803, 1.564, 21.591], [7.071, 3.808, 25.665], [5.321, 1.395, 23.658], [7.075, 1.368, 25.609], [7.138, 4.104, 20.108], [1.568, 6.752, 21.54], [5.324, 6.646, 23.66], [8.765, 2.658, 19.813], [5.322, 2.658, 25.239], [8.824, 4.126, 23.851], [8.83, 1.398, 23.656], [0.074, 5.243, 24.144], [1.827, 6.645, 23.66], [7.074, 10.492, 24.143], [8.935, 0.022, 20.287], [3.574, 3.811, 25.671], [5.237, 8.338, 20.204], [7.073, 5.243, 24.143], [3.574, 10.493, 24.149], [3.548, 5.865, 21.778], [3.632, 0.793, 17.366], [5.552, 5.558, 19.948], [5.611, 0.464, 19.755], [1.989, 8.25, 20.233], [1.827, 9.372, 23.852], [8.826, 7.91, 25.24], [7.171, 8.029, 21.845], [3.574, 6.618, 25.615], [0.075, 1.369, 25.615], [5.322, 4.125, 23.849], [3.58, 0.322, 21.856], [7.075, 9.059, 25.669], [8.287, 7.828, 19.638], [5.236, 3.048, 19.852], [0.077, 2.693, 21.642], [0.026, 5.432, 22.037], [5.318, 1.236, 12.578], [10.317, 9.214, 18.352], [5.905, 1.344, 17.119], [0.284, 9.879, 14.992], [1.5, 1.915, 15.444], [5.392, 5.359, 17.337], [3.517, 3.16, 12.821], [1.32, 5.653, 19.899], [1.606, 6.695, 17.736], [6.648, 7.514, 17.038], [7.592, 10.017, 18.158], [8.157, 8.861, 15.561], [2.642, 10.061, 15.412], [8.527, 1.984, 16.372], [1.014, 6.135, 12.741], [1.807, 4.04, 14.046], [3.4, 5.004, 18.416], [4.789, 3.272, 16.576], [8.884, 5.262, 20.034], [2.763, 8.53, 17.163], [10.184, 7.806, 14.444], [0.099, 3.455, 18.132], [9.812, 6.864, 16.729], [9.692, 1.418, 14.402], [3.561, 9.73, 19.138], [1.533, 0.501, 19.82], [9.578, 1.094, 18.132], [9.122, 4.412, 12.146], [2.503, 2.936, 17.334], [9.228, 4.419, 16.526]]}, "structure_after_r2SCAN": {"cell_angstrom": [10.5, 10.5, 31.0], "elements": "O O O O O O O O O Si O O Si Si O Si Si Si O O O O O O O Si O O O O O Si O O O O O O O O O O Si Si Si O Si O O O Si O O O Si Si O O Si Si Si O Si O Si Si O O Si O Si Si O Hf O O Hf Hf Hf O O Hf Hf O O O O Hf O O O O Hf Hf Hf Hf Hf O O O O Hf Hf O O O Hf O Hf O O O Hf Hf O O Hf O O Hf O Hf O O O Hf Hf O O O O O O Hf O O O O O O O O O O O O Pr O O Pr O O Pr O O O Pr O O Pr O O O O Pr O O Pr Pr O Pr Pr Pr Pr", "tags": "011011101101010001010010001001110010000111001101111111010001000001001111211122121221111211221111112221122222122211212222221212211111221222121111111111111111111111111111111111", "positions_angstrom": [[2.528, 2.356, 7.867], [1.309, 9.812, 9.292], [10.361, 0.692, 10.748], [9.384, 2.866, 5.594], [5.889, 7.774, 14.251], [6.131, 6.078, 12.108], [2.332, 8.237, 10.977], [5.701, 1.542, 8.252], [4.217, 2.048, 10.331], [2.48, 8.715, 9.459], [9.777, 0.232, 5.864], [3.591, 6.518, 12.297], [1.121, 2.605, 8.641], [1.053, 1.608, 11.388], [4.651, 5.591, 5.324], [5.046, 5.304, 8.478], [5.757, 1.38, 6.639], [10.248, 9.936, 9.715], [10.267, 6.33, 7.68], [2.45, 0.972, 12.038], [6.161, 8.542, 7.982], [0.676, 4.146, 8.484], [5.296, 8.133, 10.827], [8.3, 8.687, 6.312], [2.06, 7.514, 8.465], [2.782, 2.344, 6.248], [2.103, 8.454, 13.634], [6.246, 7.569, 5.539], [6.214, 5.723, 7.447], [7.627, 8.24, 12.293], [9.294, 9.04, 10.715], [6.892, 7.093, 13.18], [2.756, 3.814, 5.56], [6.211, 10.37, 6.165], [6.807, 2.191, 10.611], [10.495, 1.789, 7.799], [9.468, 9.701, 8.318], [2.093, 6.323, 6.155], [4.251, 1.66, 6.026], [3.954, 9.358, 9.111], [1.56, 2.443, 10.14], [6.77, 9.844, 10.07], [6.706, 8.83, 6.485], [8.045, 3.649, 6.18], [6.464, 8.923, 15.374], [7.527, 2.694, 13.04], [3.29, 5.213, 6.143], [5.541, 10.224, 15.42], [0.279, 2.611, 12.353], [4.552, 6.099, 9.781], [3.84, 1.944, 11.912], [5.686, 3.983, 9.166], [7.775, 0.302, 12.22], [8.09, 6.239, 13.809], [1.117, 7.121, 7.194], [6.764, 1.615, 12.142], [1.428, 1.684, 5.599], [7.371, 4.934, 5.352], [9.78, 4.975, 8.446], [4.834, 6.65, 11.268], [6.162, 5.963, 5.841], [6.855, 2.518, 6.204], [9.676, 9.382, 6.747], [8.59, 4.231, 7.62], [10.389, 1.69, 6.168], [5.523, 8.978, 9.432], [3.717, 4.89, 7.673], [0.492, 8.458, 6.502], [7.816, 9.476, 11.27], [9.259, 5.154, 9.956], [5.576, 2.446, 9.569], [2.212, 7.447, 12.396], [3.59, 9.538, 25.097], [5.553, 7.348, 20.94], [0.271, 0.696, 21.493], [1.974, 5.379, 15.547], [1.841, 3.137, 24.667], [1.841, 8.386, 24.665], [0.058, 4.552, 19.575], [7.092, 7.097, 25.034], [3.679, 3.364, 21.32], [3.59, 5.722, 23.566], [5.341, 8.385, 24.666], [9.828, 4.208, 14.054], [7.153, 4.72, 17.503], [2.053, 3.662, 19.447], [7.003, 0.699, 21.401], [0.094, 10.973, 23.566], [10.387, 8.442, 21.109], [7.078, 3.22, 21.121], [0.088, 4.288, 25.09], [5.34, 9.853, 23.277], [1.942, 2.144, 20.962], [3.764, 4.787, 19.798], [5.312, 2.074, 20.904], [0.304, 9.963, 19.834], [8.67, 8.781, 17.17], [7.102, 5.935, 21.38], [0.092, 7.098, 25.033], [3.592, 1.848, 25.039], [1.841, 4.602, 23.275], [8.771, 7.221, 20.901], [7.044, 9.966, 19.69], [8.843, 9.856, 23.273], [1.843, 1.875, 23.085], [8.844, 7.127, 23.079], [8.841, 3.135, 24.66], [0.092, 9.54, 25.091], [8.808, 2.067, 21.025], [7.088, 4.286, 25.086], [5.338, 1.874, 23.079], [7.092, 1.846, 25.03], [7.144, 4.594, 19.554], [1.582, 7.254, 20.967], [5.341, 7.124, 23.082], [8.779, 3.165, 19.26], [5.339, 3.136, 24.66], [8.84, 4.605, 23.272], [8.846, 1.877, 23.077], [0.09, 5.721, 23.565], [1.843, 7.124, 23.082], [7.091, 10.97, 23.564], [8.966, 0.521, 19.753], [3.591, 4.289, 25.093], [5.265, 8.832, 19.658], [7.09, 5.722, 23.565], [3.591, 10.971, 23.571], [3.56, 6.338, 21.222], [3.602, 1.246, 16.888], [5.558, 6.036, 19.393], [5.648, 0.943, 19.157], [2.045, 8.815, 19.82], [1.844, 9.85, 23.273], [8.842, 8.388, 24.662], [7.198, 8.508, 21.272], [3.591, 7.097, 25.037], [0.091, 1.847, 25.037], [5.338, 4.603, 23.271], [3.595, 0.799, 21.262], [7.091, 9.538, 25.09], [8.382, 8.33, 19.104], [5.255, 3.504, 19.296], [0.083, 3.18, 21.078], [0.046, 5.902, 21.462], [5.216, 1.234, 12.539], [10.378, 9.724, 17.806], [5.922, 1.803, 16.72], [0.19, 10.17, 14.607], [1.243, 2.207, 15.265], [5.319, 5.833, 16.782], [3.497, 3.3, 12.631], [1.23, 6.25, 19.292], [1.652, 7.039, 17.109], [6.634, 7.989, 16.724], [7.672, 10.503, 17.622], [8.062, 9.202, 15.069], [2.522, 10.477, 15.076], [8.41, 2.442, 16.039], [0.918, 6.466, 12.54], [1.661, 4.346, 13.589], [3.382, 5.505, 17.938], [4.778, 3.73, 16.092], [8.873, 5.754, 19.46], [2.828, 8.929, 16.762], [10.051, 8.129, 13.979], [0.126, 4.028, 17.592], [9.862, 7.28, 16.211], [9.587, 1.672, 14.188], [3.571, 10.191, 18.642], [1.522, 1.03, 19.24], [9.704, 1.621, 17.677], [8.671, 4.539, 12.09], [2.54, 3.38, 16.887], [9.053, 4.874, 16.095]]}, "notes_on_the_results": {"known_limit": "Where our DFT code holds a lanthanide's 4f shell in the core, it uses pslibrary's PAW files with an added f projector. That projector was set by agreement with VASP, so a repeat in VASP isn't wholly independent. "}, "run_times": ["melt and quench of 2 cells with the learned potential PET-MAD, 64 runs (174 atoms): 2,315 to 6,805 s each on 4 vCPUs (AMD EPYC, Intel Xeon).", "r²SCAN relaxation in our DFT code, 128 runs (174 atoms): 188 to 1,014 s each on 16 vCPUs (AMD EPYC, Intel Xeon).", "HSE06 single point in our DFT code, 4 runs (174 atoms): 614 to 946 s each on 16 vCPUs (AMD EPYC, Intel Xeon)."]}